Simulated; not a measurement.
{"formula": "CaRh3Zn2", "space_group": "P6/mmm", "property": "electric field gradients and quadrupole couplings", "method": {"name": "r²SCAN", "program": "dft", "known_error": "In our tests on 74 crystals, 83 quadrupole couplings of various elements lay typically 10% from the measured ones, and within 25% four times in five, though small ones can be far off."}, "notes": ["The gradients are for atoms at rest. Vzz is the tensor's principal value of largest size. A coupling is the size of eQVzz/h, for the isotope's tabulated quadrupole moment Q (Stone, IAEA, INDC(NDS)-0833, 2021)."], "caution": "Some of these results are doubtful; see the notes after them.", "values": {"sites": {"Ca": {"Vzz_1e21_V_per_m2": 0.11, "asymmetry": 0.0, "isotope": "43Ca", "quadrupole_coupling_size_MHz": 0.11, "highest_NQR_line_MHz": 0.024}, "Rh": {"Vzz_1e21_V_per_m2": 7.09, "asymmetry": 0.54}, "Zn": {"Vzz_1e21_V_per_m2": -7.72, "asymmetry": 0.0, "Vzz_axis": "along c", "isotope": "67Zn", "quadrupole_coupling_size_MHz": 22.8, "highest_NQR_line_MHz": 6.83}}}, "structure": {"cell": {"a": 5.404, "c": 3.984}, "sites": [["Ca", "1a", 0, 0, 0], ["Rh", "3g", 0.5, 0, 0.5], ["Zn", "2c", "1/3", "2/3", 0]], "relaxed_in": "r²SCAN", "starting_structure": "a calculated one from the Open Quantum Materials Database"}, "ground_state": {"method": "r²SCAN", "program": "dft", "energy_above_hull_meV_per_atom": 84, "magnetic_order": "none"}, "notes_on_the_results": {"notes": ["At Ca and Rh, a coarser mesh of k-points may change the gradient by up to a quarter, or by 0.04 × 10²¹ V/m² where it is small."]}, "run_times": {"this_property": ["r²SCAN single point with electric field gradients, 2 runs (6 atoms): 28 s (4,725 k-points) and 30 s (2,304 k-points) on 4 vCPUs (Intel Xeon)."]}}